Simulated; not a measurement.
{"formula": "Rb2LiGdBr6", "space_group": "Fm-3m", "property": "electric field gradients and quadrupole couplings", "method": {"name": "r²SCAN+rVV10", "program": "dft", "known_error": "In our tests on 74 crystals, none a known magnet or with a U, 83 quadrupole couplings lay typically 10% from the measured ones, but small ones can be far off, and in four salts with nearly degenerate d orbitals Fe's Mössbauer splittings were mostly 1.6 to 3 times too large."}, "notes": ["The gradients are for atoms at rest. Vzz is the tensor's principal value of largest size. A coupling is the size of eQVzz/h, for the isotope's tabulated quadrupole moment Q (Stone, IAEA, INDC(NDS)-0833, 2021).", "Spin–orbit coupling is left out, which can move the gradients at and beside Gd. In our tests it moved some heavy elements' by next to nothing, and Bi's in Bi₂Se₃ by over half.", "The gradients are those of the magnetic state, whose order, uneven filling of the orbitals or slight distortion can give a site a gradient or an asymmetry that the structure's symmetry forbids. Where it makes a site's atoms differ, the largest is given. An NQR line leaves out the hyperfine field of that order, which would split it.", "The remaining notes are on the crystal's structure and ground state.", "The gap of a halide in r²SCAN+rVV10 is typically 25 to 35% too narrow, by our tests.", "r²SCAN+rVV10 can choose the wrong magnetic order, or give one to a crystal that really has none."], "caution": "The crystal's structure or ground state is in some doubt; see the notes after the results.", "values": {"sites": {"Rb": {"Vzz_1e21_V_per_m2": 0.0}, "Li": {"Vzz_1e21_V_per_m2": 0.0}, "Gd": {"Vzz_1e21_V_per_m2": 0.0}, "Br": {"Vzz_1e21_V_per_m2": 7.73, "asymmetry": 0.0, "Vzz_axis": "along ⟨100⟩ (along its bonds to Gd and Li)", "isotope": "79Br", "quadrupole_coupling_size_MHz": 57.7, "highest_NQR_line_MHz": 28.8}}}, "structure": {"cell": {"a": 10.906}, "sites": [["Rb", "8c", 0.25, 0.25, 0.25], ["Li", "4a", 0, 0, 0], ["Gd", "4b", 0.5, 0.5, 0.5], ["Br", "24e", 0.2446, 0, 0]], "relaxed_in": "r²SCAN+rVV10", "starting_structure": "a calculated one from the Open Quantum Materials Database"}, "ground_state": {"method": "r²SCAN+rVV10", "program": "dft", "energy_above_hull_meV_per_atom": 24, "magnetic_order": "ferromagnetic", "kind_of_order_is_decided_in_this_method": false}, "notes_on_the_results": {"notes": ["Among the atoms of Br, Vzz lies along 3 different directions.", "By Löwdin's projections, Br's p orbital along the axis of Vzz holds 1.79 electrons, and the two across it 1.89 each on average. These counts move charge from anions to cations, so they compare only between sites with like neighbours, and to about 0.03 electron. In our tests an imbalance of under 0.2 electron followed the gradient poorly.", "The remaining notes are on the crystal's structure and ground state.", "The magnetic order is undecided, since the lowest states are too close to rank with confidence. The spins lie 7.7 Å or more apart and hardly couple, so they would be paramagnetic at all but the lowest temperatures."]}, "run_times": {"this_property": ["r²SCAN+rVV10 single point with electric field gradients (10 atoms, 128 k-points, spin-polarised): 65 s on 4 vCPUs (Intel Xeon).", "r²SCAN+rVV10 single point (10 atoms, 128 k-points, spin-polarised): 91 s on 4 vCPUs (Intel Xeon).", "Together these used 10 vCPU-minutes."]}}